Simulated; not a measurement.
{"subject": "Segregation of F as an interstitial to the coincidence interface of B20 CoSi(001) with Ru(0001)", "series": ["Guests as interstitials at the coincidence interface of B20 CoSi(001) with Ru(0001), in which the guest changes", "F as an interstitial at the interfaces of CoSi (B20), in which the other material or the faces that meet changes"], "method": "Plane-wave PAW r²SCAN, at a cutoff of 570 eV, with no spin–orbit coupling, zero-point energy or entropy. The periodic cell has 180 sites and one guest for every 0.96 nm² of the interface, 9.8 Å from its images. Its size is fixed, and its second interface, whose atoms are held, is 13.6 Å away across the CoSi. The learned potential PET-MAD proposed forms at the interface from 78 starts. r²SCAN relaxed 7 of those forms, mostly the likeliest to be lowest. The perfect crystal, in a cell of 128 sites, was searched likewise. Throughout, the perfect crystal included, the guest is an added atom. It may prefer another sort of site, which isn't compared here. A guest beside a vacancy wasn't tried, and a large one may lie lower there. Nor was it tried on the sites of the Ru or inside that, where it may lie lower. Relaxations ran to 0.015 eV/Å, looser than the program's default, on 4 k-points with a Gaussian smearing of 0.25 eV. Each energy is a single point on 26 k-points, at a smearing of 0.15 eV, with a search for lower electronic states, extrapolated to no smearing. In those the program solves a few k-points and interpolates to the rest, which isn't its default, and the search's trials take a coarser mesh. The other cells' meshes are about as dense. The other methods are such single points on r²SCAN's lowest structures, scaled to their own volume of CoSi: PBEsol (510 eV, lengths × 1.0007) and RPBE (510 eV, lengths × 1.0174). Neighbours are an element's atoms up to 1.25 times as far as its nearest. A segregation energy is a form's energy less that of the guest's lowest form in the perfect crystal, so a negative one means that the interface binds it. Whether the guest would dissolve or precipitate isn't tested.", "known_errors": "In our tests on 6 cases at interfaces, twice the area moved the lowest segregation energy by 0.04 eV on average (8% of the mean size, and at most 0.11 eV), and the change in the work of separation by 0.07 eV on average (8% of the mean size, and at most 0.18 eV). Harder searches on other potentials found a form over 0.05 eV lower, in the bulk or at the interface, in none of 20 random cases, and on the faces in 4 of 20. None of those tests had a compound wire or SiO2. An added guest in a conducting compound has many forms. ", "lab_check": "Too few measurements could be compared to pass or fail our segregation energies at interfaces. Against the only one, a loosely measured enthalpy at Al's interface with Al₂O₃, r²SCAN bound the guest too weakly, by 57% of the measured size.", "clean_interface": {"method": "r²SCAN", "surface_cells_of_wire_and_partner": [5, 15], "angle_between_their_shortest_lattice_vectors_deg": 11.6, "wire_strain_percent": 0, "partner_principal_strains_percent": [2.5, -1.4], "wire_thickness_A": 13.6, "partner_thickness_A": 8.5, "wire_atoms_in_a_full_layer": 20, "wire_atoms_added_at_the_interface": 0, "wires_outer_layers": [{"atoms": 20, "spacing_from_the_partners_first_layer_A": 2.33}], "pairs_across_the_interface": {"Co-Ru": {"shortest_A": 2.32, "within_3.26_A": {"pairs_per_nm2": 27.1, "mean_A": 2.82}}, "Si-Ru": {"shortest_A": 2.28, "within_3.08_A": {"pairs_per_nm2": 25.0, "mean_A": 2.67}}}, "work_of_separation_J_m2": 3.57, "work_of_parting_one_layer_within_the_wire_J_m2": 3.4, "doubts": ["Some of these results are doubtful; see the notes after them."], "found_by": "learned potentials' searches over translations and the number of the wire's formula units, with the lowest forms relaxed in r²SCAN. The orientation and termination were chosen, and the interface was kept sharp.", "notes_on_the_results": {"doubts": ["It has an electronic state 0.23 eV a cell below the one in which it was relaxed."]}}, "doubts": ["Some of these results are doubtful; see the notes after them."], "in_the_perfect_crystal": [{"form": "interstitial", "r²SCAN": {"nearest_site_of_the_clean_cell_A": 1.19, "guest_to_neighbours_A": {"Si": [1.71, 2.02], "Co": [1.89, 1.96]}, "guest_Voronoi_volume_A3": 8.9, "largest_move_of_the_host_A": 0.53, "guest_Bader_charge_e": -0.97, "guest_Hirshfeld_moment_muB": 0.06}, "PBEsol": {"guest_Hirshfeld_moment_muB": 0.03}, "RPBE": {"guest_Hirshfeld_moment_muB": 0.04}}], "at_the_interface": [{"form": "interstitial, 1.6 Å from the plane", "such_places_per_nm2": 1.04, "r²SCAN": {"nearest_site_of_the_clean_cell_A": 0.77, "guest_to_neighbours_A": {"Si": [1.68], "Co": [2.0, 2.17]}, "guest_Voronoi_volume_A3": 10.5, "largest_move_of_the_host_A": 0.98, "guest_Bader_charge_e": -0.92, "guest_Hirshfeld_moment_muB": 0.01, "segregation_energy_eV": -2.83}, "PBEsol": {"guest_Hirshfeld_moment_muB": 0.0}, "RPBE": {"guest_Hirshfeld_moment_muB": 0.0}}, {"form": "interstitial, 0.7 Å from the plane", "such_places_per_nm2": 1.04, "r²SCAN": {"nearest_site_of_the_clean_cell_A": 1.25, "guest_to_neighbours_A": {"Si": [1.72], "Co": [1.89], "Ru": [2.04]}, "guest_Voronoi_volume_A3": 10.9, "largest_move_of_the_host_A": 0.54, "guest_Bader_charge_e": -0.9, "guest_Hirshfeld_moment_muB": 0.02, "segregation_energy_eV": -2.48}}, {"form": "interstitial, 0.9 Å from the plane", "such_places_per_nm2": 1.04, "r²SCAN": {"nearest_site_of_the_clean_cell_A": 1.19, "guest_to_neighbours_A": {"Si": [1.69], "Co": [1.96, 2.04]}, "guest_Voronoi_volume_A3": 10.4, "largest_move_of_the_host_A": 0.51, "guest_Bader_charge_e": -0.91, "guest_Hirshfeld_moment_muB": 0.04, "segregation_energy_eV": -2.36}}, {"form": "interstitial, 1.0 Å from the plane", "such_places_per_nm2": 1.04, "r²SCAN": {"nearest_site_of_the_clean_cell_A": 0.92, "guest_to_neighbours_A": {"Si": [1.69], "Co": [1.94, 2.07]}, "guest_Voronoi_volume_A3": 10.5, "largest_move_of_the_host_A": 0.81, "guest_Bader_charge_e": -0.91, "guest_Hirshfeld_moment_muB": 0.03, "segregation_energy_eV": -2.25}}, {"form": "interstitial, 1.6 Å from the plane", "such_places_per_nm2": 1.04, "r²SCAN": {"nearest_site_of_the_clean_cell_A": 0.9, "guest_to_neighbours_A": {"Si": [1.67], "Co": [1.91, 1.97]}, "guest_Voronoi_volume_A3": 10.2, "largest_move_of_the_host_A": 0.93, "guest_Bader_charge_e": -0.91, "guest_Hirshfeld_moment_muB": 0.04, "segregation_energy_eV": -2.18}}, {"form": "interstitial, on the plane", "such_places_per_nm2": 1.04, "r²SCAN": {"nearest_site_of_the_clean_cell_A": 1.74, "guest_to_neighbours_A": {"Co": [1.98], "Ru": [2.08, 2.11, 2.17], "Si": [2.46, 2.61, 2.62, 3.03]}, "guest_Voronoi_volume_A3": 10.4, "largest_move_of_the_host_A": 0.29, "guest_Bader_charge_e": -0.73, "guest_Hirshfeld_moment_muB": 0.01, "segregation_energy_eV": -1.96}}], "lowest_form": {"segregation_energy_eV": {"r²SCAN": -2.83, "PBEsol": -2.45, "RPBE": -2.52}, "agreement": "The methods agree on the sign. In r²SCAN, PBEsol and RPBE the interface binds the guest. They span 0.38 eV, or 13% of the largest."}, "cohesion": {"method": "The cell is parted between its two materials by 13 Å of vacuum, with a dipole correction, and relaxed. The change in the work of separation is the guest's energy on the faces less that in its lowest form at the interface (Rice and Wang's measure), so a positive one strengthens it and a negative one embrittles it. This is ideal brittle parting, with no plasticity, and it matters only as far as the guest gathers there. r²SCAN relaxed 7 forms on the faces, all but one from the potential. The two materials stay joined at the cell's second interface.", "lab_check": "This sort missed its lab check, of the sign of a guest's effect on adhesion. With the guest in the lowest form that counted on either face, r²SCAN (in some cases r²SCAN+rVV10) had the right sign in 12 of 13 cases where it lowers a measured adhesion, and in 6 of 11 where it raises one (3 of 11 before we found values on oxides' faces unsound, and stopped counting them). With the guest kept on the wire's face those were 9 of 13 and 9 of 11. Most of the measurements are loose, and a bare face can be far more reactive than a real one.", "doubts": ["Some of these results are doubtful; see the notes after them."], "with_the_guest_on_the_face_of_the_wire": {"form": "added, 1.5 Å beyond the outermost plane of the face of CoSi", "r²SCAN": {"guest_to_neighbours_A": {"Si": [1.66]}, "largest_move_of_the_host_A": 0.16, "guest_Bader_charge_e": -0.88, "guest_Hirshfeld_moment_muB": 0.02, "change_in_work_function_eV": 0.11, "segregation_energy_eV": -6.59}, "PBEsol": {"guest_Hirshfeld_moment_muB": 0.01}, "RPBE": {"guest_Hirshfeld_moment_muB": 0.02}, "change_in_work_of_separation_eV_per_guest": {"r²SCAN": -3.76, "PBEsol": -4.22, "RPBE": -4.0}, "at_this_coverage": {"r²SCAN": {"J_m2": -0.63, "percent_of_the_clean_work": -17.6}}, "agreement": "The methods agree on the sign. In r²SCAN, PBEsol and RPBE it lowers the work of separation of the interface. They span 0.46 eV, or 11% of the largest.", "on_another_form": "In PBEsol and RPBE the change is that of another of r²SCAN's forms there, which lies lower in those methods."}, "with_the_guest_on_the_face_of_the_other_material": {"form": "added, 1.6 Å beyond the outermost plane of the face of Ru", "r²SCAN": {"guest_to_neighbours_A": {"Ru": [2.22, 2.27, 2.28]}, "largest_move_of_the_host_A": 0.05, "guest_Bader_charge_e": -0.68, "guest_Hirshfeld_moment_muB": 0.0, "change_in_work_function_eV": 0.16, "segregation_energy_eV": -5.79}, "PBEsol": {"guest_Hirshfeld_moment_muB": 0.0}, "RPBE": {"guest_Hirshfeld_moment_muB": 0.0}, "change_in_work_of_separation_eV_per_guest": {"r²SCAN": -2.96, "PBEsol": -3.47, "RPBE": -3.14}, "at_this_coverage": {"r²SCAN": {"J_m2": -0.49, "percent_of_the_clean_work": -13.8}}, "agreement": "The methods agree on the sign. In r²SCAN, PBEsol and RPBE it lowers the work of this parting, which isn't the easiest. They span 0.51 eV, or 15% of the largest."}, "notes_on_the_results": {"doubts": ["In r²SCAN and RPBE, on the faces, the cell without the guest is magnetic, which may be an artefact.", "The clean CoSi parts more easily within itself, so this isn't where the joint would break, and its own atoms may also gain by staying on the other face."]}}, "structure": {"about": "The lowest form at the interface, relaxed in r²SCAN, in Å, from the guest outwards. The interface is normal to z.", "cell": [[8.764, 4.382, 0.0], [-4.382, 8.764, 0.0], [-0.445, -0.532, 22.014]], "atoms": "F 0.00 0.00 0.00; Si -0.61 -1.21 1.00; Co -1.20 1.59 -0.22; Co 2.00 -0.66 0.51; Si 1.40 1.86 0.81; Co -0.20 0.32 -2.53; Si 1.97 0.22 -1.65; Co 1.07 -1.94 -1.61; Co -2.73 -0.70 0.62; Si -2.51 0.20 -1.52; Ru 0.28 1.36 2.73; Co 1.07 2.47 -1.47; Si 1.14 -2.84 0.61; Co -1.09 -2.92 -0.31; Ru 0.98 -1.28 2.71; Si -1.07 -1.93 -2.36; Ru -1.76 -0.32 2.82; Si -1.08 2.42 -2.37; Co 3.32 1.44 -0.26; Si -3.36 1.63 0.65; Si -0.25 3.81 -0.13; Ru 2.95 0.52 2.57; Ru -1.14 -3.07 2.54; Ru -2.22 2.25 2.68; Co -3.38 -1.95 -1.52; Si 4.18 -0.63 0.26; Si 1.11 1.62 -3.78; Co 1.96 -0.64 -3.75; Co 3.24 -2.83 -0.33; Si -3.21 -2.97 0.60; Co -3.36 2.47 -1.53; Co -2.41 -0.64 -3.69; Co -2.36 3.75 0.59; Co 1.93 3.98 0.60; Si 3.28 -1.94 -2.41; Si -0.28 -0.61 -4.61; Ru -0.24 3.99 2.41; Si 3.28 2.41 -2.38; Ru 3.52 -2.10 2.43; Co -0.22 -4.10 -2.47; Ru 2.39 3.10 2.78; Si -4.77 -0.59 -0.14; Si 1.09 -2.79 -3.78; Si 1.91 -4.16 -1.60; Co 4.18 0.29 -2.50; Ru 1.43 0.25 4.74; Si -0.17 -4.96 -0.06; Ru 1.52 -3.91 2.73; Ru -4.36 0.43 2.42; Co -1.16 1.54 -4.63; Ru -0.64 -1.56 4.75; Si -2.48 -4.16 -1.61; Ru -3.80 -2.10 2.68; Ru -1.22 1.13 4.86; Co -4.62 0.30 -2.43; Si -3.29 1.59 -3.75; Co -0.21 4.67 -2.45; Si 1.90 4.67 -1.60; Co -1.15 -2.84 -4.63; Ru 0.79 2.88 4.74; Co -2.30 -5.09 0.53; Co 1.96 3.74 -3.70; Ru 2.02 -2.40 4.75; Si -3.28 -2.77 -3.77; Co -5.53 1.59 -0.27; Co -2.42 3.73 -3.71; Co 3.23 1.55 -4.64; Ru -3.33 -0.62 4.79; Co 5.38 -1.87 -1.54; Si -0.28 3.79 -4.58; Si 5.30 -2.78 0.58; Ru 5.55 -0.35 2.69; Ru -0.55 -5.64 2.50; Ru 3.99 -0.66 4.70; Si 4.11 -0.60 -4.61; Ru 3.46 1.96 4.82; Si 1.92 0.22 -5.97; Ru -0.08 -4.18 4.68; Ru -1.76 3.72 4.77; Ru -2.70 -3.24 4.70; Co 1.04 -1.93 -5.92; Co 3.23 -2.83 -4.64; Ru -3.87 1.97 4.70; Si -2.46 0.21 -5.94; Si -5.48 2.45 -2.38; Co 1.04 2.47 -5.90; Si -4.66 -0.60 -4.57; Ru 1.89 5.73 2.66; Co -2.42 -5.03 -3.72; Si -0.28 -4.98 -4.59; Co -0.23 0.25 -6.82; Ru 0.91 -1.19 6.80; Ru 0.41 1.41 6.89; Co -3.33 -1.92 -5.90; Ru -1.74 -0.39 6.82; Si -1.09 -2.00 -6.77; Si 1.09 5.99 -3.78; Ru 0.22 5.47 4.65; Co -3.34 2.45 -5.89; Si -1.10 2.41 -6.75; Ru 2.90 4.61 4.79; Co -5.54 1.55 -4.62; Ru 2.97 0.48 6.88; Si 1.91 -4.16 -5.95; Ru -1.15 -3.03 6.81; Ru -2.35 2.29 6.86; Si -2.47 -4.17 -5.96; Si 1.91 4.61 -5.94; Si 3.29 -1.98 -6.78; Ru -2.08 -5.89 4.71; Si 3.29 2.41 -6.74; Ru 2.34 3.14 6.87; Ru 1.50 -3.87 6.77; Ru -0.24 4.02 6.87; Co -0.23 -4.12 -6.82; Ru 3.57 -2.14 6.80; Co 4.16 0.25 -6.82; Ru -3.73 -2.11 6.86; Ru -4.33 0.55 6.88; Co -4.61 0.26 -6.80; Co 5.43 -1.93 -5.92; Co -0.23 4.66 -6.82; Si 1.08 1.58 -8.12; Co 1.97 -0.68 -8.10; Co -2.39 -0.69 -8.08; Si 1.09 -2.82 -8.18; Ru -3.18 -4.72 6.77; Si -3.28 1.57 -8.10; Ru -0.54 -5.63 6.86; Ru -1.18 1.08 8.83; Si -0.26 -0.63 -8.95; Ru -0.62 -1.47 8.85; Si -5.48 2.40 -6.76; Co 1.98 3.72 -8.06; Ru 1.75 5.80 6.80; Co -1.16 1.54 -8.96; Co -2.40 3.72 -8.06; Si -3.28 -2.83 -8.16; Ru 1.35 0.25 9.16; Ru 1.90 -2.37 8.83; Co -1.15 -2.88 -9.02; Ru -3.28 -0.61 8.96; Ru 0.83 2.90 9.09; Co 3.21 1.55 -8.92; Si -0.29 3.79 -8.92; Ru 0.02 -4.07 8.83; Ru 4.11 -0.71 8.84; Ru 3.50 2.08 8.93; Co -2.41 -5.06 -8.09; Ru -1.87 3.79 8.90; Si 4.12 -0.60 -8.96; Co 3.21 -2.83 -9.01; Ru -2.73 -3.26 9.04; Si -4.63 -0.64 -8.91; Ru -3.84 2.02 9.16; Si 1.10 5.96 -8.18; Si -0.28 -5.02 -8.92; Ru 2.81 4.66 8.85; Si 1.92 0.22 -10.36; Co 1.02 2.50 -10.22; Ru 4.60 -3.24 8.96; Co 1.09 -1.94 -10.35; Co -5.53 1.49 -9.00; Si -2.39 0.22 -10.40; Ru -2.14 -5.86 8.93; Co -3.26 -1.93 -10.26; Co -3.28 2.47 -10.17; Co -0.65 -0.22 10.96; Si -1.61 2.01 10.92; Si -1.51 -2.45 10.89; Si 2.97 -2.43 10.88; Si 1.95 -4.14 -10.59; Co 3.62 -0.11 10.97; Si 3.13 2.49 -10.96; Si -2.46 -4.12 -10.66; Co -0.62 4.13 11.00; Si 1.98 4.66 -10.62; Co 5.50 -1.87 -10.31; Co -0.69 -4.73 10.94; Co -4.97 -0.35 10.97; Si -5.81 1.82 10.90"}, "notes_on_the_results": {"doubts": ["r²SCAN gives CoSi moments here that are probably that functional's error, and which have moved its values at such interfaces by up to about 30%. So the other methods are the better guide.", "In r²SCAN, in the perfect crystal, the final single point has forces of up to 0.46 eV/Å, so the form may lie somewhat lower.", "In r²SCAN, at the interface, the cell without the guest is magnetic, which may be an artefact."]}, "run_times": ["relaxations with the learned potential PET-MAD, which propose the guest's sites, 4 runs (128 to 180 atoms): 241 to 802 s each on 16 vCPUs (AMD EPYC).", "r²SCAN relaxation, 5 runs (128 to 129 atoms): 208 to 440 s each on 8 vCPUs (AMD EPYC, Intel Xeon).", "r²SCAN single point, with a search for lower electronic states, in the DFT code (128 atoms): 631 s on 16 vCPUs (Intel Xeon).", "r²SCAN single point, with a search for lower electronic states, in the DFT code, 14 runs (129 to 181 atoms): 60 to 379 s each on one H100.", "PBEsol stresses of the perfect crystal, for its lattice, in the DFT code (8 atoms): 11 s on 16 vCPUs (AMD EPYC).", "PBEsol single point, with a search for lower electronic states, in the DFT code, 7 runs (129 to 181 atoms): 30 to 69 s each on one H100.", "PBEsol single point, with a search for lower electronic states, in the DFT code (128 atoms): 33 s on one H200.", "RPBE stresses of the perfect crystal, for its lattice, in the DFT code (8 atoms): 11 s on 16 vCPUs (AMD EPYC).", "RPBE single point, with a search for lower electronic states, in the DFT code, 7 runs (129 to 181 atoms): 32 to 75 s each on one H100.", "RPBE single point, with a search for lower electronic states, in the DFT code (128 atoms): 27 s on one H200.", "r²SCAN relaxation, 12 runs (180 to 181 atoms): 258 to 1,578 s each on 16 vCPUs (AMD EPYC, AMD EPYC 9755, Intel Xeon, Intel Xeon 6975P-C).", "r²SCAN single point, with a search for lower electronic states, in the DFT code, in which at least one calculation stopped for want of memory (180 atoms): 21,880 s on 16 vCPUs (Intel Xeon).", "r²SCAN relaxation, 13 runs (180 to 181 atoms): 26 to 79 s each on one H100.", "r²SCAN relaxation, in which at least one calculation stopped for want of memory: 1,009 s on 16 vCPUs (Intel Xeon 6975P-C)."]}